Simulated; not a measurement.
{"formula": "Mg2GaSbN4", "space_group": "Pmn2_1", "property": "point defect", "of": {"defect": "Si on Sb's site"}, "method": {"name": "r²SCAN supercell at one k-point, searched from several starting structures in PBEsol, corrected for its size, and set against HSE06's band edges", "program": "VASP 6.6.1, with our DFT code for the band edges and the permittivity, and pydefect 0.10.1 for the correction", "known_error": "Twenty-four acceptors' levels were 0.26 eV from measured ones on average, and mostly too deep, and localised holes were up to 0.8 eV too deep; formation energies were 0.5 eV off for Schottky and Frenkel pairs, nearly all in halides, and a like calculation of neutral oxygen vacancies was 0.8 eV off."}, "notes": ["Charges from +1 to −1 were calculated, in a supercell of 64 atoms whose images lie 10.3 Å apart. There, at one mean-value k-point, away from Γ, VASP relaxed nine defect structures with PBEsol, and then, with r²SCAN, the best at each charge that the defect held. A relaxation stops, often at its first step in the second functional, once it is predicted to gain under 4 meV more in the first or 8 meV in the second, and that gain is counted. One that runs out of steps may have up to 50 meV left. The size correction (after Kumagai and Oba) uses a static permittivity of 7.9 to 9.8 by axis.", "The remaining notes are on the crystal's structure and ground state.", "The gap in r²SCAN is typically 20 to 30% too narrow, by our tests."], "caution": "Some of these results are doubtful; see the notes after them.", "structure": {"cell": {"a": 6.55, "b": 5.872, "c": 5.34}, "sites": [["Mg", "4b", 0.2497, 0.1658, 0], ["Ga", "2a", 0, 0.3377, 0.4949], ["Sb", "2a", 0, 0.6579, 0.9945], ["N", "2a", 0, 0.3436, 0.1298], ["N", "2a", 0, 0.6499, 0.6212], ["N", "4b", 0.2482, 0.1757, 0.6063]], "relaxed_in": "r²SCAN", "starting_structure": "a calculated one from the Alexandria database"}, "values": {"host_band_gap_eV": 2.64, "stable_charges": [0, -1], "further_charges_may_be_stable": true, "transition_levels": [{"charges": "0/-1", "above_valence_band_eV": 1.15, "below_conduction_band_eV": 1.49, "kind": "hole localised at the defect"}], "formation_energy_with_fermi_level_at_valence_band_top_eV": {"+1": 2.07, "0": 1.93, "-1": 3.07}, "formation_energy_with_fermi_level_in_mid_gap_eV": 1.75, "growth_for_these_energies": {"chemical_potentials_from_elements_at_0_K_eV": {"Si": -3.85, "Sb": 0.0}, "in_equilibrium_with": ["elemental Sb", "solid Mg₂SbN₃ from the Materials Project", "solid Mg₃N₂ from the Materials Project", "solid MgSiN₂ from the Materials Project"]}, "unpaired_electrons": {"0": 1, "-1": 0}, "capture_of_a_carrier": {"charge_before": 0, "captures": "electron", "zero_phonon_line_eV": 1.49, "relaxation_energy_eV": 0.54, "mean_phonon_energy_meV": 68, "huang_rhys_factor": 8.0, "classical_barrier_to_nonradiative_capture_eV": 0.42, "emission_peak_if_radiative_eV": 0.95, "emission_width_at_300_K_eV": 0.49}}, "ground_state": {"method": "r²SCAN", "program": "our DFT code", "energy_above_hull_meV_per_atom": 0, "magnetic_order": "none"}, "notes_on_the_results": {"notes": ["Aligned by the mean electrostatic potential, HSE06's valence-band top lies 0.58 eV below r²SCAN's, and its conduction-band bottom 0.20 eV above r²SCAN's, whose gap is 1.86 eV with the supercell's settings. These values leave out spin–orbit coupling, which hardly changes the ground state's gap. Unless it is said below, a deep level stays put while those edges move, so its depth changes by that edge's shift.", "At the level (0/−1) the hole is localised on a single N (one with 1 Ga, 2 Mg and 1 Si neighbours). Its energy is taken from the orbital that it empties, in the distorted cell with that orbital filled, since r²SCAN would spread it out, and moves with the valence-band top from r²SCAN to HSE06. It isn't known whether the defect can turn positive, since no starting structure put a second hole into the first one's distortion.", "At a charge of −1, it has 4 N at 1.77 to 1.80 Å, where Sb had 4 N at 1.98 to 2.01 Å. At a charge of 0 the defect has the localised hole. 56% of its orbital is on one N, with 15% in all on two more N nearby. The first N's bond to Si, of 1.78 Å, lengthens by 0.04 Å, its bond to Ga, of 1.93 Å, lengthens by 0.07 Å, and its 2 bonds to Mg, of 2.06 Å, lengthen by 0.09 Å.", "By these energies the crystal can't form from N₂ at 1000 K and 1 bar (−1.03 eV for N), so the growth that needs the least of that gas is taken, whether or not it is the best.", "At a charge of 0 the defect can capture an electron from the conduction-band bottom, which frees 1.49 eV. The atoms then move, by 1.1 amu^½ Å in mass-weighted distance, and give 0.54 eV to phonons, so the emission peaks at 0.95 eV. Of that relaxation, 0.18 eV is the correction for the cell's size, mostly for the ions' polarisation beyond it. The motion and its forces are only those within the cell. By the forces that set off that motion, the phonons' mean energy is 68 meV, and so the Huang–Rhys factor is 8.0. That makes the band 0.45 eV wide at half its height in the cold, and 0.49 eV at 300 K. The two states' parabolas cross 0.42 eV up, which is the classical barrier to capture without light. Any error in HSE06's gap passes into these energies. Stiff modes rule the phonons' mean energy, so the Huang–Rhys factor is a lower bound. In our tests in GaN, this method's emission peaks were 0.15 to 0.9 eV too low.", "By this method a hole also traps itself in the perfect crystal, by perhaps 0.15 eV, so no more than the rest of its depth binds it to the defect.", "At a charge of +1, where it isn't stable, the last carriers may be the band's own, which only so small a cell holds near the defect. Only the nearest neighbours are listed, so longer bonds may be left out. HSE06 often makes so wide a gap too narrow, by a few tenths of an eV or, in the widest, by over 2 eV, so levels may lie further from one edge or both than is given, and one just inside the true gap may be missed. The edges' error also passes into the formation energies of charged states, and of those with a shallow or localised carrier."]}, "run_times": {"this_property": ["Our DFT code, r²SCAN single point (16 atoms, 48 k-points): 5 s on 4 vCPUs (AMD EPYC 9R45).", "Our DFT code, HSE06 single point with band energies (16 atoms, 54 k-points, bands at 2 k-points): 60 s on 16 vCPUs (AMD EPYC).", "Our DFT code, r²SCAN single point with band energies (16 atoms, 108 k-points, bands at 4 k-points): 16 s on 4 vCPUs (AMD EPYC).", "Our DFT code, r²SCAN DFPT Γ-point phonons, permittivity and Born charges with their ground state (16 atoms, 72 k-points, 336-point k-mesh for the density and further k-points of its own for the field's response): 1.8 min on 16 vCPUs (AMD EPYC).", "pydefect, finite-size charge corrections, 14 runs: 2 s each on 4 vCPUs (Intel Xeon), summing to 28 s.", "Its runs, timed or not, include those on the perfect crystal, and any on an element, but not those behind its hull of competing phases."]}}